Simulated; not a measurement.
{"series": "Ions by the loss of X from As(OtBu)X2, in the gas", "what_changes": "the ligand X", "about": "These values are gathered from the members' own records, and the series may have further members that aren't given here. A pair of members is compared in the methods that have both. The methods disagree on it if two put it in opposite orders, each by more than any stated margin, and it's otherwise too close to tell if one is within that margin. Signs are counted likewise. A percentage is null where the mean size is within the margin. Agreement between methods doesn't show that they're right.", "quantities": [{"quantity": "the threshold at 0 K of dissociative attachment, with the electron on what is lost, in eV", "methods_and_checks": ["A threshold is the least energy that an electron has to bring for the parts at rest, with no barrier or resonance calculated, and a negative one means that the step gives out energy. Single points in PySCF, in a triple-zeta basis with diffuse functions (quadruple zeta for CCSD(T)), on ωB97X-D3(BJ) structures, with a shared spin–orbit shift and, unless the value is vertical, zero-point energy. A member may never have been made. Each ion has the lowest form that any start reached. Other isomers weren't searched for, and may lie lower. Thresholds of attachment aren't checked against measurements."], "members": [{"member": "e⁻ + AsH2(OtBu) → AsH(OtBu) + H⁻ (X = H)", "ωB97M-V": 2.12, "PBE0-D3(BJ)": 2.21, "r²SCAN-D4": 2.11, "B2GP-PLYP-D3(BJ)": 2.3, "CCSD(T)": 2.19}, {"member": "e⁻ + AsMe2(OtBu) → AsMe(OtBu) + CH3⁻ (X = Me)", "ωB97M-V": 2.64, "PBE0-D3(BJ)": 2.7, "r²SCAN-D4": 2.58, "B2GP-PLYP-D3(BJ)": 2.66, "CCSD(T)": 2.64}, {"member": "e⁻ + AsCl2(OtBu) → AsCl(OtBu) + Cl⁻ (X = Cl)", "ωB97M-V": -0.27, "PBE0-D3(BJ)": -0.21, "r²SCAN-D4": -0.25, "B2GP-PLYP-D3(BJ)": -0.24, "CCSD(T)": -0.23}], "agreement": {"margin": 0.05, "all methods": {"on_each_member's_sign": {"agree": 3, "disagree": 0}, "on_each_pair's_order": {"agree": 3, "disagree": 0}}, "PBE0-D3(BJ) against ωB97M-V": {"on_each_member's_sign": {"agree": 3, "disagree": 0}, "on_each_pair's_order": {"agree": 3, "disagree": 0}, "mean_difference": 0.07, "mean_absolute_difference_as_percent_of_the_mean_size": 4.2, "mean_absolute_difference_in_changes_between_members_as_percent_of_their_mean_size": 1.0}, "r²SCAN-D4 against ωB97M-V": {"on_each_member's_sign": {"agree": 3, "disagree": 0}, "on_each_pair's_order": {"agree": 3, "disagree": 0}, "mean_difference": -0.0167, "mean_absolute_difference_as_percent_of_the_mean_size": 1.8, "mean_absolute_difference_in_changes_between_members_as_percent_of_their_mean_size": 2.7}, "B2GP-PLYP-D3(BJ) against ωB97M-V": {"on_each_member's_sign": {"agree": 3, "disagree": 0}, "on_each_pair's_order": {"agree": 3, "disagree": 0}, "mean_difference": 0.0767, "mean_absolute_difference_as_percent_of_the_mean_size": 4.6, "mean_absolute_difference_in_changes_between_members_as_percent_of_their_mean_size": 5.5}, "CCSD(T) against ωB97M-V": {"on_each_member's_sign": {"agree": 3, "disagree": 0}, "on_each_pair's_order": {"agree": 3, "disagree": 0}, "mean_difference": 0.0367, "mean_absolute_difference_as_percent_of_the_mean_size": 2.2, "mean_absolute_difference_in_changes_between_members_as_percent_of_their_mean_size": 2.4}}}, {"quantity": "the threshold at 0 K of dissociative ionisation, in eV", "methods_and_checks": ["A threshold is the least energy that an electron has to bring for the parts at rest, with no barrier or resonance calculated, and a negative one means that the step gives out energy. Single points in PySCF, in a triple-zeta basis with diffuse functions (quadruple zeta for CCSD(T)), on ωB97X-D3(BJ) structures, with a shared spin–orbit shift and, unless the value is vertical, zero-point energy. A member may never have been made. Each ion has the lowest form that any start reached. Other isomers weren't searched for, and may lie lower. The check that follows covers only the members that are marked as within it. On 16 measured thresholds of dissociative ionisation (of halomethanes, three hydrides and three carbonyls), ωB97M-V is off by a mean of 0.25 eV (2.1%), which passes the limit of 3% that was set beforehand, as do its trends."], "members": [{"member": "e⁻ + AsH2(OtBu) → AsH(OtBu)⁺ + H + 2 e⁻ (X = H)", "ωB97M-V": 10.38, "PBE0-D3(BJ)": 10.36, "r²SCAN-D4": 10.37, "B2GP-PLYP-D3(BJ)": 10.26, "CCSD(T)": 10.41}, {"member": "e⁻ + AsMe2(OtBu) → AsMe(OtBu)⁺ + CH3 + 2 e⁻ (X = Me)", "ωB97M-V": 9.67, "PBE0-D3(BJ)": 9.65, "r²SCAN-D4": 9.47, "B2GP-PLYP-D3(BJ)": 9.56, "CCSD(T)": 9.7}, {"member": "e⁻ + AsCl2(OtBu) → AsCl(OtBu)⁺ + Cl + 2 e⁻ (X = Cl)", "ωB97M-V": 10.72, "PBE0-D3(BJ)": 10.75, "r²SCAN-D4": 10.7, "B2GP-PLYP-D3(BJ)": 10.63, "CCSD(T)": 10.69}], "agreement": {"margin": 0.05, "all methods": {"on_each_member's_sign": {"agree": 3, "disagree": 0}, "on_each_pair's_order": {"agree": 3, "disagree": 0}}, "PBE0-D3(BJ) against ωB97M-V": {"on_each_member's_sign": {"agree": 3, "disagree": 0}, "on_each_pair's_order": {"agree": 3, "disagree": 0}, "mean_difference": -0.00333, "mean_absolute_difference_as_percent_of_the_mean_size": 0.2, "mean_absolute_difference_in_changes_between_members_as_percent_of_their_mean_size": 4.8}, "r²SCAN-D4 against ωB97M-V": {"on_each_member's_sign": {"agree": 3, "disagree": 0}, "on_each_pair's_order": {"agree": 3, "disagree": 0}, "mean_difference": -0.0767, "mean_absolute_difference_as_percent_of_the_mean_size": 0.7, "mean_absolute_difference_in_changes_between_members_as_percent_of_their_mean_size": 18.1}, "B2GP-PLYP-D3(BJ) against ωB97M-V": {"on_each_member's_sign": {"agree": 3, "disagree": 0}, "on_each_pair's_order": {"agree": 3, "disagree": 0}, "mean_difference": -0.107, "mean_absolute_difference_as_percent_of_the_mean_size": 1.0, "mean_absolute_difference_in_changes_between_members_as_percent_of_their_mean_size": 2.9}, "CCSD(T) against ωB97M-V": {"on_each_member's_sign": {"agree": 3, "disagree": 0}, "on_each_pair's_order": {"agree": 3, "disagree": 0}, "mean_difference": 0.01, "mean_absolute_difference_as_percent_of_the_mean_size": 0.3, "mean_absolute_difference_in_changes_between_members_as_percent_of_their_mean_size": 5.7}}}, {"quantity": "the threshold at 0 K of dissociative attachment, with the electron on what remains, in eV", "methods_and_checks": ["A threshold is the least energy that an electron has to bring for the parts at rest, with no barrier or resonance calculated, and a negative one means that the step gives out energy. Single points in PySCF, in a triple-zeta basis with diffuse functions (quadruple zeta for CCSD(T)), on ωB97X-D3(BJ) structures, with a shared spin–orbit shift and, unless the value is vertical, zero-point energy. A member may never have been made. Each ion has the lowest form that any start reached. Other isomers weren't searched for, and may lie lower. Thresholds of attachment aren't checked against measurements."], "members": [{"member": "e⁻ + AsH2(OtBu) → AsH(OtBu)⁻ + H (X = H)", "ωB97M-V": 1.86, "PBE0-D3(BJ)": 1.84, "r²SCAN-D4": 1.85, "B2GP-PLYP-D3(BJ)": 1.87, "CCSD(T)": 1.85}, {"member": "e⁻ + AsMe2(OtBu) → AsMe(OtBu)⁻ + CH3 (X = Me)", "ωB97M-V": 1.94, "PBE0-D3(BJ)": 1.95, "r²SCAN-D4": 1.79, "B2GP-PLYP-D3(BJ)": 1.93, "CCSD(T)": 1.89}, {"member": "e⁻ + AsCl2(OtBu) → AsCl(OtBu)⁻ + Cl (X = Cl)", "ωB97M-V": 1.94, "PBE0-D3(BJ)": 2.03, "r²SCAN-D4": 2.06, "B2GP-PLYP-D3(BJ)": 1.97, "CCSD(T)": 1.89}], "agreement": {"margin": 0.05, "all methods": {"on_each_member's_sign": {"agree": 3, "disagree": 0}, "on_each_pair's_order": {"agree": 0, "disagree": 1, "too_close_to_tell": 2}}, "PBE0-D3(BJ) against ωB97M-V": {"on_each_member's_sign": {"agree": 3, "disagree": 0}, "on_each_pair's_order": {"agree": 2, "disagree": 0, "too_close_to_tell": 1}, "mean_difference": 0.0267, "mean_absolute_difference_as_percent_of_the_mean_size": 2.1, "mean_absolute_difference_in_changes_between_members_as_percent_of_their_mean_size": 137.5}, "r²SCAN-D4 against ωB97M-V": {"on_each_member's_sign": {"agree": 3, "disagree": 0}, "on_each_pair's_order": {"agree": 1, "disagree": 1, "too_close_to_tell": 1}, "mean_difference": -0.0133, "mean_absolute_difference_as_percent_of_the_mean_size": 4.9, "mean_absolute_difference_in_changes_between_members_as_percent_of_their_mean_size": 337.5}, "B2GP-PLYP-D3(BJ) against ωB97M-V": {"on_each_member's_sign": {"agree": 3, "disagree": 0}, "on_each_pair's_order": {"agree": 2, "disagree": 0, "too_close_to_tell": 1}, "mean_difference": 0.01, "mean_absolute_difference_as_percent_of_the_mean_size": 0.9, "mean_absolute_difference_in_changes_between_members_as_percent_of_their_mean_size": 50.0}, "CCSD(T) against ωB97M-V": {"on_each_member's_sign": {"agree": 3, "disagree": 0}, "on_each_pair's_order": {"agree": 0, "disagree": 0, "too_close_to_tell": 3}, "mean_difference": -0.0367, "mean_absolute_difference_as_percent_of_the_mean_size": 1.9, "mean_absolute_difference_in_changes_between_members_as_percent_of_their_mean_size": 50.0}}}]}